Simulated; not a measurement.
{"formula": "NaCa2AsO", "space_group": "P4/mmm", "property": "refractive index and optical absorption", "method": {"name": "r²SCAN by independent particles, moved to HSE06's gap, without excitons, local fields, phonons or spin–orbit coupling", "program": "dft", "known_error": "In our tests on 54 crystals with direct gaps over 1.2 eV, it missed the refractive index measured below the gap by 3% on average, while Abbe numbers were about a quarter too high, and absorption near the edge was often only half the measured."}, "notes": ["The onsets share the error of HSE06's gap. In our tests on 150 semiconductors to which it gave 1 to 4 eV, HSE06 missed the measured gap by 0.3 eV on average, and was up to about 1 eV too narrow in ionic ones.", "The remaining notes are on the crystal's structure and ground state.", "The gap in r²SCAN is typically 20 to 30% too narrow, by our tests."], "caution": "Some of these results are doubtful; see the notes after them.", "structure": {"cell": {"a": 4.666, "c": 4.444}, "sites": [["Na", "1a", 0, 0, 0], ["Ca", "2e", 0, 0.5, 0.5], ["As", "1c", 0.5, 0.5, 0], ["O", "1b", 0, 0, 0.5]], "relaxed_in": "r²SCAN", "starting_structure": "a calculated one from the Alexandria database"}, "values": {"refractive_index_at_long_wavelengths": 2.49, "electronic_permittivity": 6.21, "refractive_index_at_589_nm": 2.8, "refractive_index_at_589_nm_by_polarisation": {"across c": 2.71, "along c": 2.98}, "birefringence_at_long_wavelengths": 0.179, "birefringence_at_589_nm": 0.268, "abbe_number": null, "onset_of_direct_absorption_at_1_per_μm_eV": 1.72, "onset_above_band_gap_eV": 0.05, "onset_of_direct_absorption_at_10_per_μm_eV": 2.91, "direct_absorption_at_589_nm_per_μm": 4.6, "efficiency_of_an_ideal_solar_cell_0.5_μm_thick_by_direct_absorption_percent": 27.3}, "ground_state": {"method": "r²SCAN", "program": "dft", "energy_above_hull_meV_per_atom": 50, "magnetic_order": "none"}, "notes_on_the_results": {"notes": ["Every transition is moved up by 0.37 eV, which makes the least direct gap 1.67 eV, as in HSE06. That is also its band gap.", "The transition across r²SCAN's least direct gap, at Γ, is allowed: its Kane energy 2|p|²/m is 2.49 eV, as a mean over polarisations (0.00 across c and 7.5 along c).", "Some polarisation reaches 1 per μm at 1.67 eV, and at 1.94 eV all of them do, a spread of 0.27 eV. By axis, it is first reached at 1.94 eV across c and 1.67 eV along c.", "Up to 9 eV, the mean ε₂, smoothed by 0.1 eV, has a peak of 11 at 5.2 eV.", "Light of 589 nm lies above the direct gap, so the index there is the real part of a complex one, which we haven't tested and which can change fast with the wavelength. The mean index rises by 0.0293 from 656 to 486 nm, for an Abbe number of 61.4, which doesn't count, since the crystal absorbs at or near those wavelengths.", "Sunlight (AM1.5G) offers 23.5 mA/cm² above the band gap of 1.67 eV, of which a film 500 nm thick on a mirror, with no reflection at its front, absorbs 21.7. With only the radiative loss of a perfect absorber with that gap, a film's efficiency would be 27.3%."]}, "run_times": {"this_property": ["HSE06 single point (5 atoms, 192 k-points): 11 s on 16 vCPUs (Intel Xeon).", "r²SCAN single point with independent-particle optics (5 atoms, 180 k-points, 45-point k-mesh for the optics, 55 bands, k·p interpolation between the k-points): 27 s on 4 vCPUs (Intel Xeon).", "r²SCAN single point with independent-particle optics (5 atoms, 180 k-points, 1 k-point for the optics, 18 empty bands): 6 s on 4 vCPUs (Intel Xeon).", "Together these used 5.1 vCPU-minutes."]}}